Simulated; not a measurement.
{"formula": "Rb2AgHCl6", "space_group": "P2_1/c", "property": "relaxed structure and formation energy", "method": {"name": "r²SCAN+rVV10", "program": "dft"}, "notes": ["The hull is built from a list of measured and predicted phases of these elements, in the same method. Most of those were relaxed by a learned potential and then loosely by DFT, which in a few left the potential's cell as it was.", "In our tests the cohesive energies of 22 transition metals missed by 0.4 eV per atom on average, and a compound carries its elements' errors in proportion.", "A label such as Cl1 counts that element's sites, in the structure's order.", "The formation energy is relative to bcc Rb, fcc Ag, H₂ molecules and Cl₂ molecules.", "Our list of phases has no other structure of this formula, so none was compared.", "The gap of a halide in r²SCAN+rVV10 is typically 25 to 35% too narrow, by our tests."], "values": {"formation_energy_eV_per_atom": -1.27, "energy_above_hull_meV_per_atom": 39, "cohesive_energy_eV_per_atom": 2.77, "band_gap_eV": 1.3, "gap_is_direct": false, "least_direct_gap_eV": 1.32, "density_g_per_cm3": 3.12, "volume_Å3_per_atom": 26.22, "magnetic_order": "none", "dimensions_of_bonding": 3, "is_polar": false, "nearest_neighbours_Å": {"H–Cl": 1.58, "Ag–Cl": 2.3, "Rb–Cl": 3.31}, "neighbours": {"Rb": "10 Cl at 3.31 to 3.91 Å [2 more Cl at 4.60 to 4.73 Å]", "Ag": "4 Cl (2 at 2.30 and 2 at 2.32 Å) [AgCl₄ square]", "H": "2 Cl at 1.58 Å (180° apart)", "Cl1": "1 Ag at 2.32 Å and 4 Rb at 3.33 to 3.91 Å", "Cl2": "1 H at 1.58 Å and 3 Rb (1 at 3.41, 1 at 3.52 and 1 at 3.66 Å)", "Cl3": "1 Ag at 2.30 Å and 3 Rb (1 at 3.31, 1 at 3.42 and 1 at 3.45 Å)"}, "lowest_mixture_of_other_formulas": [{"formula": "RbAgCl3", "space_group": "Pm-3m", "share_of_atoms": 0.5, "formation_energy_eV_per_atom": -1.366, "structure_is_from": "the Materials Project"}, {"formula": "RbH2Cl3", "space_group": "C2/c", "share_of_atoms": 0.3, "formation_energy_eV_per_atom": -1.218, "structure_is_by_analogy": true}, {"formula": "RbCl3", "space_group": "Pnma", "share_of_atoms": 0.2, "formation_energy_eV_per_atom": -1.3, "structure_is_by_analogy": true}], "energy_above_that_mixture_meV_per_atom": 39}, "structure": {"cell": {"a": 6.675, "b": 7.378, "c": 12.393, "beta": 120.77}, "sites": [["Rb", "4e", 0.2637, 0.0783, 0.7397], ["Ag", "2a", 0, 0, 0], ["H", "2d", 0.5, 0, 0.5], ["Cl", "4e", 0.1849, 0.5515, 0.7147], ["Cl", "4e", 0.3172, 0.6251, 0.0087], ["Cl", "4e", 0.3185, 0.1608, 0.0278]], "relaxed_in": "r²SCAN+rVV10", "before_relaxation": {"source": "a calculated one from the Alexandria database", "space_group": "P2_1/c", "cell": {"a": 6.588, "b": 8.436, "c": 12.565, "beta": 119.33}, "sites": [["Rb", "4e", 0.282, 0.1074, 0.7385], ["Ag", "2a", 0, 0, 0], ["H", "2d", 0.5, 0, 0.5], ["Cl", "4e", 0.1635, 0.518, 0.7121], ["Cl", "4e", 0.3177, 0.6101, 0.0107], ["Cl", "4e", 0.3196, 0.1528, 0.0277]]}}, "notes_on_the_results": {"notes": ["DFT reaches this structure both by itself and after a learned potential has taken the relaxation's first steps. No distortion of lower symmetry was looked for, except any that an order of spins or orbitals brings, so the crystal may be unstable against one.", "No moments survive from a start with parallel spins.", "The band gap is indirect, from a point near k = (0.3, 0.05, −0.72) to Γ. The least direct gap lies at Γ. Here k is in the reciprocal axes of the conventional cell."], "on_the_method": {"known_error": "On compounds with a large volume per atom in our tests, it missed measured formation enthalpies by 0.06 eV per atom and volumes by 1.7% on average. Its competing phases and elements may have used any of our builds. Put on one zero, their energies agreed within 0.13 meV per atom in nine of ten, but about one magnetic run in fifty ended in another state."}}, "run_times": {"relaxation_and_ground_state": ["The learned potential PET-MAD, first guess at the structure, which DFT may not use (20 atoms): 14 s on 4 vCPUs (AMD EPYC).", "r²SCAN+rVV10 single point, 3 runs (20 atoms): from 10 s (24 k-points, spin-polarised) to 20 s (72 k-points) on 16 vCPUs (Intel Xeon), summing to 42 s.", "r²SCAN+rVV10 relaxation, 3 runs (20 atoms): from 6 s (12 k-points, 2 steps) to 17 s (24 k-points, 6 steps) on 16 vCPUs, summing to 34 s.", "r²SCAN+rVV10 single point with band energies, 3 runs (20 atoms, 24 k-points): from 8 s (bands at 25 k-points) to 17 s (bands at 52 k-points) on 16 vCPUs (Intel Xeon), summing to 34 s.", "Together these used 30 vCPU-minutes."]}}